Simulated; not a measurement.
{"formula": "HfNiGa2", "space_group": "Cmcm", "property": "relaxed structure and formation energy", "method": {"name": "r²SCAN", "program": "dft", "known_error": "On alloys and other crystals with few anions or none in our tests, it missed measured formation enthalpies by 0.05 eV per atom and volumes by 1.5% on average. Its competing phases and elements may have used any of our builds. Put on one zero, their energies agreed within 0.13 meV per atom in nine of ten, but about one magnetic run in fifty ended in another state."}, "notes": ["A learned potential took the relaxation's first steps, and DFT finished it. No distortion of lower symmetry was looked for, except any that an order of spins or orbitals brings, so the crystal may be unstable against one.", "The values with spin–orbit coupling rest on a further run, with no atom moved. All the others leave it out.", "The hull is built from a list of measured and predicted phases of these elements, in the same method. Most of those were relaxed by a learned potential and then loosely by DFT, which in a few left the potential's cell as it was.", "In our tests the cohesive energies of 22 transition metals missed by 0.4 eV per atom on average, and a compound carries its elements' errors in proportion.", "The states at the Fermi level are averaged over about 0.1 eV.", "The formation energy is relative to hcp Hf, ferromagnetic fcc Ni and α-Ga."], "structure": {"cell": {"a": 4.03, "b": 9.481, "c": 6.275}, "sites": [["Hf", "4c", 0, 0.0755, 0.25], ["Ni", "4c", 0, 0.7925, 0.25], ["Ga", "8f", 0, 0.3672, 0.0499]], "relaxed_in": "r²SCAN", "before_relaxation": {"source": "a calculated one from the Alexandria database", "space_group": "Cmcm", "cell": {"a": 4.069, "b": 9.568, "c": 6.334}, "sites": [["Hf", "4c", 0, 0.0753, 0.25], ["Ni", "4c", 0, 0.7933, 0.25], ["Ga", "8f", 0, 0.3675, 0.0492]]}}, "values": {"formation_energy_eV_per_atom": -0.577, "energy_above_hull_meV_per_atom": 0, "cohesive_energy_eV_per_atom": 4.75, "band_gap_eV": 0.0, "states_at_fermi_level_per_eV_per_atom": 0.45, "unenhanced_sommerfeld_coefficient_mJ_per_K2_per_mol_of_atoms": 1.06, "density_g_per_cm3": 10.43, "volume_Å3_per_atom": 14.99, "magnetic_order": "none", "formation_energy_with_spin_orbit_eV_per_atom": -0.575, "band_gap_with_spin_orbit_eV": 0.0, "states_at_fermi_level_with_spin_orbit_per_eV_per_atom": 0.46, "dimensions_of_bonding": 3, "is_polar": false, "nearest_neighbours_Å": {"Ni–Ga": 2.42, "Hf–Ni": 2.68}, "neighbours": {"Hf": "3 Ni (1 at 2.68 and 2 at 2.88 Å), 10 Ga (4 at 2.81, 2 at 3.04 and 4 at 3.09 Å) and 2 Hf at 3.45 Å [2 more Ni at 3.38 Å]", "Ni": "6 Ga (2 at 2.42 and 4 at 2.48 Å) and 3 Hf (1 at 2.68 and 2 at 2.88 Å)", "Ga": "3 Ni (1 at 2.42 and 2 at 2.48 Å), 2 Ga at 2.51 and 2.60 Å and 5 Hf (2 at 2.81, 1 at 3.04 and 2 at 3.09 Å) [2 more Ga at 3.06 Å]"}, "shortest_distances_of_other_pairs_Å": {"Ni–Ni": 3.82}, "lowest_mixture_of_other_formulas": [{"formula": "HfNiGa", "space_group": "P-62m", "share_of_atoms": 0.375, "formation_energy_eV_per_atom": -0.672, "structure_is_from": "the Materials Project"}, {"formula": "Hf2Ga3", "space_group": "Fdd2", "share_of_atoms": 0.312, "formation_energy_eV_per_atom": -0.561, "structure_is_from": "the Materials Project"}, {"formula": "Ni2Ga3", "space_group": "P-3m1", "share_of_atoms": 0.312, "formation_energy_eV_per_atom": -0.426, "structure_is_from": "the Materials Project"}], "energy_above_that_mixture_meV_per_atom": -16}, "measured": ["Measured on HfGa2Ni (I4mm): volume 15.16 Å³/atom (diffraction)."], "notes_on_the_results": {"notes": ["Another structure of this formula, a measured one (COD 7222491) in space group I4mm, lies 1 meV per atom above the crystal, which counts as a tie, and has nearly the same volume.", "No lower state came from starting with parallel or opposed spins."]}, "run_times": {"relaxation_and_ground_state": ["The learned potential PET-OMat, first guess at the structure, which DFT may not use (8 atoms): 9 s on 4 vCPUs (AMD EPYC).", "r²SCAN single point, 8 runs (8 atoms): from 10 s (72 k-points, spin-polarised) to 26 s (300 k-points, spin-polarised, light settings) on 4 vCPUs (AMD EPYC), summing to 2.1 min.", "r²SCAN single point, 4 runs (16 atoms, spin-polarised, light settings): from 12 s to 20 s (both of those: 144 k-points) on 16 vCPUs (AMD EPYC), summing to 60 s.", "r²SCAN relaxation, 2 runs (8 atoms, 5 steps): 9 s (288 k-points) and 18 s (800 k-points) on 16 vCPUs (AMD EPYC).", "r²SCAN single point with band energies (8 atoms, 480 k-points, bands at 330 k-points): 8 s on 16 vCPUs (AMD EPYC).", "r²SCAN single point with density of states (8 atoms, 162 k-points, 1,296-point k-mesh for the density of states): 22 s on 4 vCPUs (AMD EPYC).", "r²SCAN+SOC single point with density of states (8 atoms, 162 k-points, 1,296-point k-mesh for the density of states): 30 s on 16 vCPUs (AMD EPYC).", "Together these used 44 vCPU-minutes."]}}